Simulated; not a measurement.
{"formula": "LiCr2F6", "space_group": "Pc", "property": "orbital make-up of the electronic states", "method": {"name": "r²SCAN+U (U = 1 eV on Cr), with Löwdin's projections of the states", "program": "our DFT code", "known_error": "In our tests on eleven compounds of Cr to Ni, VASP's U, which acts on other orbitals than our DFT code's, gave the d states 1 to 9 points more of the valence edge, in one made the lowest empty state another band's, and moved the d states' centre up by up to 0.4 eV and the anion's p down by up to 0.6 in the five where those were compared, while another choice of orbitals often changes a share by 10 to 60% of itself."}, "notes": ["Our DFT code projects the states on free atoms' orbitals, made orthogonal by Löwdin's method, and our own script averages over energy, so counts and shares are approximate.", "A shell's centre is the mean energy of the middle 80% of its filled states, over all its element's atoms, and its marks are the means around their 10% and 90% points. Its count includes its share of the bonds, so a formally empty shell has one too.", "What a shell has below the lowest energy that is counted, as in the 2s bands of N, O and F, is left out, so its count can be short.", "Energies are from the valence-band top, and states are counted down to −12 eV. A shell may have gaps between its marks, so its centre is a mean and needn't be a level. Weight in a distant band can pull a mark far out, and the centre too.", "The U lowers the filled states of the shell that it acts on and raises the empty ones, so these figures depend on its size.", "The shares of the highest filled and the lowest empty state are means over any states that are degenerate with them. Those within 0.3 eV can differ, since a flatter band nearby can outweigh that state.", "The rest of the states lies in shells that aren't named, such as most elements' outer s, or in no orbital, as between the atoms. Most metals' empty p shells aren't projected on, so their neighbours' counts and shares take in part of that weight.", "The remaining notes are on the crystal's structure and ground state.", "In our tests on five chlorides and bromides, the gap in r²SCAN with a U was up to 1.5 eV too narrow. We have tested no fluoride, whose gap may be several eV too narrow.", "r²SCAN+U can choose the wrong magnetic order, or give one to a crystal that really has none.", "With a U, an order of the d orbitals can distort a crystal far more than it really does."], "caution": "The crystal's structure or ground state is in some doubt; see the notes after the results.", "values": {"filled_shells": {"Cr 3d": {"electrons_per_atom": 4.1, "centre_eV": -3.41, "lower_mark_eV": -7.8, "upper_mark_eV": -0.7}, "F 2p": {"electrons_per_atom": 5.7, "centre_eV": -6.57, "lower_mark_eV": -8.0, "upper_mark_eV": -5.2}}, "shares_within_0.3_eV_of_the_valence_band_top_percent": {"Cr 3d": 82, "F 2p": 12, "the rest": 6}, "shares_within_0.3_eV_of_the_conduction_band_bottom_percent": {"Cr 3d": 76, "F 2p": 16, "the rest": 7}, "shares_of_the_highest_filled_state_percent": {"Cr 3d": 81, "F 2p": 14, "the rest": 6}, "shares_of_the_lowest_empty_state_percent": {"Cr 3d": 78, "F 2p": 13, "the rest": 9}, "other_spins_edge_below_the_valence_band_top_eV": 4.74, "other_spins_edge_above_the_conduction_band_bottom_eV": 1.17, "top_and_bottom_have_opposite_spins": false}, "structure": {"cell": {"a": 4.643, "b": 4.662, "c": 10.335, "beta": 114.66}, "sites": [["Li", "2a", 0, 0.2329, 0], ["Cr", "2a", 0.3261, 0.2639, 0.3356], ["Cr", "2a", 0.6622, 0.2545, 0.6715], ["F", "2a", 0.0462, 0.0189, 0.8448], ["F", "2a", 0.271, 0.4715, 0.4804], ["F", "2a", 0.3682, 0.0565, 0.1798], ["F", "2a", 0.6235, 0.4434, 0.8356], ["F", "2a", 0.6704, 0.0788, 0.4937], ["F", "2a", 0.9809, 0.4449, 0.1769]], "relaxed_in": "r²SCAN+U (U = 1 eV on Cr)", "starting_structure": "a calculated one from the Alexandria database"}, "ground_state": {"method": "r²SCAN+U", "program": "our DFT code", "energy_above_hull_meV_per_atom": 6, "magnetic_order": "ferromagnetic"}, "notes_on_the_results": {"notes": ["The remaining notes are on the crystal's structure and ground state.", "The crystal's relaxation began in space group P4_2/mnm with 18 atoms in the primitive cell, and didn't keep that symmetry.", "The lowest calculated mixture of competing phases rests on the fitted energy of Cr, with which that metal's compounds are usually off by 0.1 eV for each of its atoms, and seldom by over 0.3. Alloys and other metal-rich compounds of Cr are left out in r²SCAN+U, and one of them might lower the mixture.", "The electrons with a U may settle in several states, and this is the lowest that a search found in this cell."]}, "run_times": {"this_property": ["Our DFT code, r²SCAN+U single point with density of states (36 atoms, 84 k-points, 432-point k-mesh for the density of states, spin-polarised): 14 min on 16 vCPUs (Intel Xeon)."]}}